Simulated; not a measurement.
{"formula": "TiH2", "space_group": "Fm-3m", "property": "relaxed structure and ground state", "method": {"name": "r²SCAN", "program": "ABINIT 10.8.3", "in_general": "The crystal is relaxed with density functional theory in ABINIT, a plane-wave PAW code, using r²SCAN, a meta-GGA functional, with spin. DFT starts from a learned potential's guess (PET-MAD or PET-OMat) where that lies near the starting structure, and from the starting structure too where the guess goes far. A few collinear magnetic orders are tried wherever a moment survives, and the relaxation keeps the starting symmetry unless such an order lowers it. All this is at 0 K, for perfectly ordered crystals, without zero-point energy, spin–orbit coupling, a Hubbard U or long-range dispersion forces. ABINIT's PAW files are the JTH set, which was made with PBE."}, "caution": "Some of these results are doubtful; see the notes after them.", "structure": {"cell": {"a": 4.413}, "sites": [["Ti", "4a", 0, 0, 0], ["H", "8c", 0.25, 0.25, 0.25]], "relaxed_in": "r²SCAN", "starting_structure": "a calculated one from the Materials Project", "before_relaxation": {"space_group": "Fm-3m", "cell": {"a": 4.409}, "sites": [["Ti", "4a", 0, 0, 0], ["H", "8c", 0.25, 0.25, 0.25]]}}, "values": {"volume_Å3_per_atom": 7.16, "density_g_per_cm3": 3.85, "formation_energy_eV_per_atom": -0.538, "band_gap_eV": 0.0, "magnetic_order": "ferromagnetic", "net_spin_moment_μB_per_formula_unit": 0.25, "largest_atomic_spin_moment_μB": 0.16}, "measured": ["Measured at an unlisted temperature, in space group I4/mmm: a = 3.193 Å and c = 4.267 Å (Yakel, Acta Crystallographica 11, 46, 1958; COD 2310984). That crystal had deuterium in place of hydrogen. The relaxed volume is 1.2% smaller. The relaxed crystal is more symmetric than the measured one: its cell's shape differs by strains of up to 3.8%."], "notes_on_the_results": {"notes": ["Relaxed TiH₂: space group Fm-3m, 3 atoms in the primitive cell, 7.16 Å³ per atom, 3.85 g/cm³", "Neighbours: Ti has 8 H at 1.91 Å and 12 Ti at 3.12 Å [TiH₈ cube]. H has 4 Ti at 1.91 Å.", "Formation energy: −0.538 eV per atom, from ω-Ti (space group P6/mmm, lower in r²SCAN than its usual form) and H₂ molecules.", "Magnetism: undecided, since the lowest states are too close to rank with confidence. The results here are for one of them, which is ferromagnetic, with a net moment of 0.25 μB per formula unit (μ₀M = 0.136 T). The moments within atomic spheres, whose radii are about 0.4 of each atom's shortest bond and so grow with it, are Ti 0.16 μB. DFT often gives a metal weak moments that the real one lacks, so these may not be real.", "This is the lowest state found from five collinear starts. On the structure relaxed from parallel spins, rougher runs with fewer k-points give the states these energies in meV per Ti: parallel, 0; no moments, +5.0. With each relaxed and with the full k-points, the best other state lies 2.4 meV per Ti higher.", "Band gap (r²SCAN): none, so it is a metal. The density of states at the Fermi level, averaged over about 0.1 eV, is 0.48 per eV per atom. Its spin polarisation is 13%, in favour of the majority spin."]}, "run_times": {"this_calculation": ["The learned potential PET-MAD, first guess at the structure, which DFT may not use (3 atoms): 11 s on 4 vCPUs (AMD EPYC).", "ABINIT, r²SCAN single point, 7 runs (light settings): from 21 s (3 atoms, 10×10×10 k-mesh) to 7.4 min (12 atoms, 432 k-points, spin-polarised) on 16 vCPUs (AMD EPYC), summing to 14 min.", "The learned potential PET-OMat, finite-difference Hessian to precondition DFT's relaxation, 3 runs (3 atoms): 9 to 10 s each on 4 vCPUs (AMD EPYC), summing to 28 s.", "ABINIT, r²SCAN relaxation, 3 runs (3 atoms, 2 steps): from 48 s (17×17×17 k-mesh) to 97 s (17×17×17 k-mesh, spin-polarised) on 16 vCPUs (AMD EPYC), summing to 4.0 min.", "ABINIT, r²SCAN single point with band energies (3 atoms, 17×17×17 k-mesh, bands at 177 k-points, spin-polarised): 89 s on 16 vCPUs (AMD EPYC).", "Together these used 5.2 vCPU-hours."]}}